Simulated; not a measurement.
{"formula": "SiC", "space_group": "P3m1", "property": "dielectric response", "method": {"name": "r²SCAN perturbation theory, at 0 K", "program": "our DFT code", "known_error": "In our tests against measurements, in r²SCAN, electronic permittivities of main-group and closed-shell compounds were typically 4% too high (65 crystals), and static ones under 20 were 4% off (85, mostly measured at room temperature)."}, "notes": ["The indices and the reflectance, at normal incidence, hold well below the gap and above the vibrations, and the polarisability is by Clausius and Mossotti's relation. A single permittivity is a mean over directions, and the single index and the reflectance follow from the mean electronic permittivity. The principal indices are listed lowest first, and the birefringence is their spread.", "Tensors have x along a and y in the plane of a and b, and a Born tensor is that of the atom at its site's listed position, with a row for each direction of the field. An element's sites are numbered in the structure's order.", "The listed frequencies are harmonic, at Γ and transverse, with each degenerate set given once. Stability away from Γ wasn't calculated.", "The static permittivity is for a cell that keeps its shape, so it leaves out any part from a piezoelectric strain.", "The remaining notes are on the crystal's structure and ground state.", "The gap in r²SCAN is typically 20 to 30% too narrow, by our tests."], "caution": "Some of these results are doubtful; see the notes after them.", "structure": {"cell": {"a": 3.078, "c": 25.182}, "sites": [["Si", "1a", 0, 0, 0], ["Si", "1a", 0, 0, 0.2001], ["Si", "1a", 0, 0, 0.4001], ["Si", "1a", 0, 0, 0.6002], ["Si", "1b", "1/3", "2/3", 0.1001], ["Si", "1b", "1/3", "2/3", 0.5002], ["Si", "1b", "1/3", "2/3", 0.8001], ["Si", "1c", "2/3", "1/3", 0.3001], ["Si", "1c", "2/3", "1/3", 0.7], ["Si", "1c", "2/3", "1/3", 0.9001], ["C", "1a", 0, 0, 0.075], ["C", "1a", 0, 0, 0.275], ["C", "1a", 0, 0, 0.4751], ["C", "1a", 0, 0, 0.6752], ["C", "1b", "1/3", "2/3", 0.1753], ["C", "1b", "1/3", "2/3", 0.5754], ["C", "1b", "1/3", "2/3", 0.8753], ["C", "1c", "2/3", "1/3", 0.3753], ["C", "1c", "2/3", "1/3", 0.775], ["C", "1c", "2/3", "1/3", 0.9751]], "relaxed_in": "r²SCAN", "starting_structure": "a measured one from the Crystallography Open Database"}, "values": {"static_permittivity": 9.94, "electronic_permittivity": 6.61, "ionic_permittivity": 3.33, "refractive_index": 2.57, "principal_refractive_indices": [2.557, 2.557, 2.6], "birefringence": 0.043, "reflectance_below_the_gap": 0.194, "electronic_polarisability_Å3_per_formula_unit": 3.21, "static_permittivity_tensor": [[9.77, 0, 0], [0, 9.77, 0], [0, 0, 10.3]], "electronic_permittivity_tensor": [[6.54, 0, 0], [0, 6.54, 0], [0, 0, 6.76]], "born_charges_e": [{"site": "Si1", "mean": 2.75, "tensor": [[2.72, 0, 0], [0, 2.72, 0], [0, 0, 2.8]]}, {"site": "Si2", "mean": 2.77, "tensor": [[2.7, 0, 0], [0, 2.7, 0], [0, 0, 2.9]]}, {"site": "Si3", "mean": 2.77, "tensor": [[2.7, 0, 0], [0, 2.7, 0], [0, 0, 2.91]]}, {"site": "Si4", "mean": 2.77, "tensor": [[2.7, 0, 0], [0, 2.7, 0], [0, 0, 2.91]]}, {"site": "Si5", "mean": 2.67, "tensor": [[2.69, 0, 0], [0, 2.69, 0], [0, 0, 2.64]]}, {"site": "Si6", "mean": 2.68, "tensor": [[2.7, 0, 0], [0, 2.7, 0], [0, 0, 2.63]]}, {"site": "Si7", "mean": 2.67, "tensor": [[2.69, 0, 0], [0, 2.69, 0], [0, 0, 2.63]]}, {"site": "Si8", "mean": 2.68, "tensor": [[2.7, 0, 0], [0, 2.7, 0], [0, 0, 2.64]]}, {"site": "Si9", "mean": 2.75, "tensor": [[2.72, 0, 0], [0, 2.72, 0], [0, 0, 2.8]]}, {"site": "Si10", "mean": 2.77, "tensor": [[2.7, 0, 0], [0, 2.7, 0], [0, 0, 2.9]]}, {"site": "C1", "mean": -2.74, "tensor": [[-2.69, 0, 0], [0, -2.69, 0], [0, 0, -2.83]]}, {"site": "C2", "mean": -2.72, "tensor": [[-2.68, 0, 0], [0, -2.68, 0], [0, 0, -2.81]]}, {"site": "C3", "mean": -2.72, "tensor": [[-2.68, 0, 0], [0, -2.68, 0], [0, 0, -2.81]]}, {"site": "C4", "mean": -2.73, "tensor": [[-2.71, 0, 0], [0, -2.71, 0], [0, 0, -2.78]]}, {"site": "C5", "mean": -2.73, "tensor": [[-2.72, 0, 0], [0, -2.72, 0], [0, 0, -2.74]]}, {"site": "C6", "mean": -2.73, "tensor": [[-2.72, 0, 0], [0, -2.72, 0], [0, 0, -2.73]]}, {"site": "C7", "mean": -2.72, "tensor": [[-2.72, 0, 0], [0, -2.72, 0], [0, 0, -2.73]]}, {"site": "C8", "mean": -2.73, "tensor": [[-2.72, 0, 0], [0, -2.72, 0], [0, 0, -2.74]]}, {"site": "C9", "mean": -2.74, "tensor": [[-2.69, 0, 0], [0, -2.69, 0], [0, 0, -2.83]]}, {"site": "C10", "mean": -2.73, "tensor": [[-2.71, 0, 0], [0, -2.71, 0], [0, 0, -2.77]]}], "infrared_active_frequencies_cm-1": [94, 94, 171, 175, 175, 175, 226, 231, 261, 261, 271, 335, 338, 471, 476, 574, 575, 615, 769, 771, 771, 776, 782, 788, 788, 790, 797, 797, 800, 845, 866, 867, 905, 909, 940, 945, 964, 965], "permittivity_that_each_adds": [0.0, 0.0, 0.0, 0.0, 0.0, 0.0, 0.0, 0.0, 0.0, 0.0, 0.0, 0.0, 0.0, 0.0, 0.0, 0.0, 0.0, 0.0, 0.0, 0.0, 0.0, 0.0, 0.0, 0.0, 1.17, 0.0, 0.03, 0.0, 2.12, 0.0, 0.0, 0.0, 0.0, 0.0, 0.0, 0.0, 0.0, 0.0], "other_optical_frequencies_cm-1": [], "highest_polar_longitudinal_frequency_cm-1": 978}, "measured": ["Measured on SiC (phase not stated): electronic permittivity 6.7 (table mostly at 300 K).", "Measured on SiC (3C, F-43m): electronic permittivity 6.52 (index squared extrapolated to zero photon energy, refractive index extrapolation).", "Measured on SiC (phase not stated): electronic permittivity 6.7 (approximate).", "Measured on SiC (3C (zinc blende), F-43m): highest zone-centre phonon 797.5 cm⁻¹ (292 K, FTIR reflectance).", "Measured on SiC (3-layer polytype, F-43m): highest zone-centre phonon 795 cm⁻¹ (Raman).", "Measured on SiC (wurtzite, P63mc): refractive index 2.648 (at 589.5 nm).", "Measured on SiC (phase not stated): refractive index 2.7.", "Measured on SiC (α, P63mc): refractive index 2.68.", "Measured on SiC (moissanite, P63mc): size of the birefringence 0.043 (synthetic).", "Measured on SiC (α (4H or 6H)): size of the birefringence 0.043 (single crystal, at 589 nm).", "Measured on SiC (6H, P63mc): static permittivity 9.66 (300 K).", "Measured on SiC (α, P63mc): static permittivity 9.7 (298 K).", "Measured on SiC (4H, P63mc): static permittivity 10 (298 K, undoped).", "Measured on SiC (3C, F-43m): zone-centre LO phonon 972 cm⁻¹ (bulk value).", "Measured on SiC (phase not stated): zone-centre LO phonon 960 cm⁻¹ (single crystal, infrared Lorentz oscillator parameter).", "Measured on SiC (cubic, F-43m): zone-centre LO phonon 972.2 cm⁻¹ (298 K, Raman scattering)."], "ground_state": {"method": "r²SCAN", "program": "our DFT code", "energy_above_hull_meV_per_atom": 0, "magnetic_order": "none"}, "notes_on_the_results": {"notes": ["The k-mesh may be coarse for the vibrations. It wasn't refined further, since a small error in their forces would change the static permittivity by under 4%.", "Of the 3.33 that the ions add to the mean permittivity, 2.12 comes from the vibration at 800 cm⁻¹ (kinetic energy 70% C and 30% Si) and 1.17 from that at 788 cm⁻¹ (70% C and 30% Si). The polar vibrations' mean frequency, weighted by what each adds and taken over inverse squares, is 796 cm⁻¹.", "The lowest optical vibration's kinetic energy is 71% Si and 29% C, and the highest one's 71% C and 29% Si.", "The remaining notes are on the crystal's structure and ground state.", "Another structure of this formula is level with the crystal within the error of its estimate. The estimate rests on a stored DFT result in VASP's r²SCAN, shifted by a fit to the scale of our DFT code's r²SCAN. Only the shift depends on a structure that a learned potential relaxed."]}, "run_times": {"this_property": ["Our DFT code, r²SCAN DFPT Γ-point phonons, permittivity and Born charges with their ground state (20 atoms, 64 k-points, further k-points of its own for the field's response): 5 s on one H100 GPU."]}}